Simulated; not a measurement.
{"property": "capture of carriers at a defect's level", "host": "crystalline InGaZnO₄, with Ga and Zn ordered in rows", "formula": "InGaZnO4", "space_group": "P2/m", "defect": "a vacancy of Ga next to a vacancy of O", "symbol": "v_Ga–v_O", "level": "(0/-1)", "lies_on": "site 1 of O's 4 kinds (2 Ga and 2 Zn at a mean 1.99 Å in the crystal)", "series": ["Capture at the levels of v_Ga–v_O in crystalline InGaZnO₄, with Ga and Zn ordered in rows", "Capture at the (0/-1) level of v_Ga in crystalline InGaZnO₄, with Ga and Zn ordered in rows, alone and with a neighbouring defect", "Capture at the (0/-1) level of v_O in crystalline InGaZnO₄, with Ga and Zn ordered in rows, alone and with a neighbouring defect"], "method": "Every value is calculated by DFT, and not measured, in our plane-wave PAW DFT code. Each is under its method's name: the screened hybrid HSE06; DD-r²SCAN, which is r²SCAN with a share of 1/ε∞ = 0.247 of unscreened exact exchange; the middle-range hybrid HISS; or plain r²SCAN, whose gap is too narrow. The cell has 168 sites, on r²SCAN's lattice, with one mean-value k-point and smooth cutoffs centred on 510 eV (HSE06 and HISS) and 540 eV (DD-r²SCAN and r²SCAN). Each charge's start came from a search of many sites, shapes and spins in r²SCAN and HSE06, on an earlier build. HSE06 relaxed those starts. To find two states that a downhill path joins, one charge's structure is then given the other charge and relaxed. Each method relaxed both states at those spins, and followed each along the line through the minima, with closed shells kept unpolarised. Lower electronic states were searched for at both minima's structures, and not at the other points. The points take a looser SCF tolerance than the default, which moved a test's energy by under 0.2 meV. Where the carrier leaves its orbital on the defect, the difference of the two curves is extended as a straight line. Levels have Kumagai and Oba's correction (Phys. Rev. B 89, 195205), and count from that method's own band edges. The ions beyond the cell are added, as a second vibration that a point charge displaces, to the relaxation energies, Huang–Rhys factors, light, barriers and cross-sections. Cross-sections follow Alkauskas, Yan and Van de Walle (Phys. Rev. B 90, 075202), on each method's anharmonic curves. All take HSE06's electron–phonon coupling with the bands within 26 meV of the edge, uncorrected for the cell's charge, and a point charge's Sommerfeld factor at HSE06's harmonic mean mass. That analysis is by our own code. There is no spin–orbit coupling, dispersion term, vibrational entropy or narrowing of the gap by vibrations.", "lab_check": {"result": "This kind missed most of the marks that were set before it was compared with measurements. Only its levels passed. The figures are HSE06's, mostly for Si, Ge and GaN, and no gate oxide or silicon nitride was checked.", "levels": "Passed in HSE06 and DD-r²SCAN, and missed in the other two. 55 of 57 were found, and missed by 0.13 eV on average (10% of the gap), and by up to 0.67. DD-r²SCAN's missed by 0.13, HISS's by 0.18 and r²SCAN's by 0.28. Differences within a host missed by 0.14 eV, which is 90% of their mean size, though those over 0.2 eV had the right sign in 93% of pairs. The only three in oxides (Ga₂O₃ and ZnO) were all about 0.4 eV too shallow (34 to 71% of their depth). HSE06's gaps of GaN and AlN are 8% too narrow, and the other hybrids' 5 to 16% too wide. Oxides' gaps may be further off.", "relaxation_energies": "Missed. 20 were too large by 0.17 eV on average (53% of the measured mean), as an offset and not a factor, and the other hybrids' were larger still. In GaN about 0.07 eV of that comes from how the measured ones are defined. Changes within a host were good to 28%, and those over 0.1 eV had the right sign in 96% of pairs. Ten phonon energies were 37% too low, largely as they leave out the ions beyond the cell.", "light": "Missed. All 16 energies were too low, by 0.45 eV on average (17%; DD-r²SCAN's missed by 12% and HISS's by 11%) and by up to 1.3 in ZnO, though changes over 0.2 eV within a host all had the right sign. Ten widths in GaN were within 11% on average, but their order was unreliable.", "cross_sections": "Missed badly. 30 of 44 got a value. The 16 that release under three times their relaxation energy were off by a median factor of 10, and by up to 10⁵. The other 14 were off by a median factor of about 6,000, and by up to 10¹⁰ or more, nearly all too low, as were all 7 at attractive centres.", "barriers": "Missed. The cross-sections' own had a value for only 11, which missed by 0.02 eV on average, or as much as their size. Of the 16 classical barriers on the curves, 8 were under 0.1 eV, and the rest were 0.12 to 2.3 eV. So a high barrier or a small cross-section here doesn't show that the real capture is slow."}, "known_error": "A random sample, of 69 levels of 25 defects, was repeated in HSE06 in a cell about twice as large, at one k-point. In gaps over 2 eV the levels moved by 0.3% of the gap on average, the relaxation energies by 1.5% of their mean and the barriers by 5% of theirs. In narrower gaps those were 1.3%, 7% and 27%, the last mostly in a few cases. Cross-sections typically moved under twofold, but at worst by over 10⁵ (in Ge). By the later, fuller set of those repeats, about one in nine distances between the minima, and one in seven Huang–Rhys factors, moved by 10% or more. Searching 26 crossings in all coordinates changed their barriers by about 20% of their mean, and lowered 5 by over 0.1 eV. In a small cell, VASP's HSE06 repeated 172 sums of the two relaxation energies to 0.3% of their mean in the wider gaps, and to 0.5% in the narrower. In one more it ended in another electronic state, and was 55% higher. A barrier that rests on an extended curve is rough. Searching 61 defects again, with three times the random moves, found a lower state at 7 of their 183 stable charges (4%).", "definitions": "Q is the mass-weighted distance along the straight line from the higher charge's minimum (x = 0) to the lower's (x = 1). A charge's relaxation energy is its energy at the other's structure above its own minimum. Its phonon energy is from the cell's curvature along Q about that minimum, and its Huang–Rhys factor counts the phonons in its relaxation. A barrier on the curves is the least classical energy at which the two states meet, with the carrier at its band's edge. Tunnelling or a crossing off the line can make a real activation energy far lower, and a repulsive centre's field adds to it. Marcus's is (released − λ)²/4λ, for the mean relaxation energy λ, where the two are within twofold. A capture is inverted if it releases more than the final charge's relaxation energy. Light's energies are vertical ones, between the level and that band's edge. They're given where they lie in the gap and both charges keep the carrier on the defect, and don't show that it glows. A width is at half height, for a Gaussian. It takes one vibration along the line for all those in the cell, and so is narrower than they would give wherever soft and stiff ones both take part. A cross-section is for direct capture by many phonons alone, into one final structure, and is the coefficient over √(3kT/m), with the density-of-states mass. It leaves out capture through excited or hydrogen-like states, other vibrations, Auger capture and light, so a real one can be far larger. The carrier is taken to be in its band, though many oxides trap holes by themselves. A host's atom between the sites, with an empty site beside it, has sometimes just swung aside by about 1 Å, with its bonds whole. A small v is a vacancy.", "notes_with_values_in_HSE06_unless_they_name_another_method": ["Some of these results are doubtful; see the notes after them."], "band_gap_eV": {"HSE06": 3.02, "DD-r²SCAN": 4.08, "HISS": 4.04, "r²SCAN": 1.79}, "level_above_valence_band_eV": {"HSE06": 1.13, "DD-r²SCAN": 1.78, "HISS": 1.67, "r²SCAN": 0.53}, "distance_between_the_minima_u½Å": {"HSE06": 3.21, "DD-r²SCAN": 3.53, "HISS": 3.68, "r²SCAN": 1.18}, "longest_move_of_an_atom_Å": {"HSE06": 0.21, "DD-r²SCAN": 0.25, "HISS": 0.26, "r²SCAN": 0.07}, "part_of_each_relaxation_energy_from_ions_beyond_the_cell_eV": 0.26, "states": [{"charge": 0, "net_spin_μB": 1, "structure_in_HSE06": "A 5-fold site of Ga is empty. A 4-fold site of O is empty. The two empty sites are 1.87 Å apart.", "relaxation_energy_eV": {"HSE06": 0.79, "DD-r²SCAN": 1.05, "HISS": 1.19, "r²SCAN": 0.42}, "phonon_energy_meV": {"HSE06": 24, "DD-r²SCAN": 25, "HISS": 25, "r²SCAN": 32}, "Huang_Rhys_factor": {"HSE06": 26.0, "DD-r²SCAN": 36.0, "HISS": 41.0, "r²SCAN": 8.8}}, {"charge": -1, "net_spin_μB": 0, "structure_in_HSE06": "A 5-fold site of Ga is empty. A 4-fold site of O is empty. The two empty sites are 1.87 Å apart.", "relaxation_energy_eV": {"HSE06": 1.19, "DD-r²SCAN": 1.35, "HISS": 1.43, "r²SCAN": 0.45}, "phonon_energy_meV": {"HSE06": 30, "DD-r²SCAN": 30, "HISS": 30, "r²SCAN": 33}, "Huang_Rhys_factor": {"HSE06": 35.0, "DD-r²SCAN": 40.0, "HISS": 43.0, "r²SCAN": 9.4}}], "electron_capture": {"reaction": "v_Ga–v_O(0) + e⁻ → v_Ga–v_O(-1)", "centre": "neutral", "energy_released_eV": {"HSE06": 1.89, "DD-r²SCAN": 2.3, "HISS": 2.38, "r²SCAN": 1.26}, "barrier_on_the_curves_eV": {"HSE06": 0.09}, "Marcus's_barrier_eV": {"HSE06": 0.2, "DD-r²SCAN": 0.25, "HISS": 0.22, "r²SCAN": 0.39}, "emitted_light_eV": {"HSE06": 0.69, "DD-r²SCAN": 0.96, "HISS": 0.94, "r²SCAN": 0.81}, "its_width_at_0_K_eV": {"HSE06": 0.5, "DD-r²SCAN": 0.51, "HISS": 0.52, "r²SCAN": 0.37}, "absorbed_light_that_frees_the_carrier_eV": {"HSE06": 2.68, "DD-r²SCAN": 3.36, "HISS": 3.57, "r²SCAN": 1.69}, "direct_multiphonon_cross_section_at_300_K_cm²": {"HSE06": 4.8e-18, "DD-r²SCAN": 7.8e-19, "HISS": 9.4e-19, "r²SCAN": 3.9e-20}, "its_range_among_the_hybrids_in_decades": 0.8, "in_HSE06": {"coupling_eV_per_u½Å": 0.0094, "coupling_taken_at": "v_Ga–v_O(0)", "Sommerfeld_factor_at_300_K": 1.0, "coefficient_at_300_K_cm³_per_s": 1.1e-10, "cross_section_cm²": {"150 K": 1.9e-18, "450 K": 8e-18}, "its_activation_energy_near_300_K_eV": 0.04}}, "hole_capture": {"reaction": "v_Ga–v_O(-1) + h⁺ → v_Ga–v_O(0)", "centre": "attractive", "energy_released_eV": {"HSE06": 1.13, "DD-r²SCAN": 1.78, "HISS": 1.67, "r²SCAN": 0.53}, "barrier_rests_on_an_extended_curve_in": "HSE06, DD-r²SCAN, HISS and r²SCAN", "barrier_on_the_curves_eV": {"HSE06": 0.03, "HISS": 0.08, "r²SCAN": 0.01}, "Marcus's_barrier_eV": {"HSE06": 0.0, "DD-r²SCAN": 0.07, "HISS": 0.02, "r²SCAN": 0.0}, "emitted_light_eV": {"HSE06": 0.34, "DD-r²SCAN": 0.73, "HISS": 0.47, "r²SCAN": 0.1}, "its_width_at_0_K_eV": {"DD-r²SCAN": 0.39}, "absorbed_light_that_frees_the_carrier_eV": {"HSE06": 2.33, "DD-r²SCAN": 3.13, "HISS": 3.1, "r²SCAN": 0.98}, "doubts_on_the_cross_section": "With the coupling at v_Ga–v_O(-1) instead, HSE06 gives 3.6e-15 cm², though that coupling may be another orbital's. A value over 2.1e-14 cm² passes what s-wave scattering allows at 300 K, so it only shows that the capture is very fast.", "direct_multiphonon_cross_section_at_300_K_cm²": {"HSE06": 1.3e-13, "DD-r²SCAN": 1.5e-15, "HISS": 4e-14, "r²SCAN": 4e-14}, "its_range_among_the_hybrids_in_decades": 1.9, "in_HSE06": {"coupling_eV_per_u½Å": 0.018, "coupling_taken_at": "v_Ga–v_O(0)", "Sommerfeld_factor_at_300_K": 18.0, "coefficient_at_300_K_cm³_per_s": 1e-06, "cross_section_cm²": {"150 K": 2.2e-13, "450 K": 9.2e-14}, "its_activation_energy_near_300_K_eV": -0.02}}, "agreement_between_methods": {"the_level_lies": {"in the gap's lower half": "HSE06, DD-r²SCAN, HISS and r²SCAN"}, "the_lower_barrier_on_the_curves_is": {"the hole's": "HSE06, HISS and r²SCAN", "the electron's": "DD-r²SCAN"}, "the_electron's_capture_is": {"inverted": "HSE06, DD-r²SCAN, HISS and r²SCAN"}, "the_hole's_capture_is": {"inverted": "HSE06, DD-r²SCAN, HISS and r²SCAN"}, "range_of_λ_among_the_hybrids_as_percent_of_its_mean": 27}, "atoms_in_HSE06": {"orbital_that_takes_the_carrier": "By Löwdin's projections at x = 0.5 and one k-point, which can make like atoms differ, it has 64% on O2 (mostly p) and 9% on O7 (mostly p), and 3% on the half of the atoms that is furthest from the defect.", "bonds_and_near_distances_that_change_most_Å_from_0_to_-1": ["Zn3–O2 2.334 → 2.018", "O1–O2 3.103 → 3.273", "Ga2–O7 2.174 → 2.317", "Zn3–O9 1.985 → 2.125", "Zn4–O2 1.989 → 1.884", "Ga2–O2 1.878 → 1.785", "O4–O1 4.398 → 4.475", "Zn3–O8 2.003 → 2.069", "O3–O2 3.768 → 3.831"], "shortest_distances_between_a_vacancy's_neighbours_Å": ["O–O 2.97 → 3.02 (2.72 in the perfect crystal)", "O–O 2.98 → 3.02 (2.72 in the perfect crystal)", "O–O 3.10 → 3.27 (2.85 in the perfect crystal)", "O–O 3.28 → 3.29 (2.85 in the perfect crystal)", "Ga–Zn 3.47 → 3.48 (3.19 in the perfect crystal)", "Zn–Ga 3.48 → 3.47 (3.19 in the perfect crystal)"], "columns": "atom | place at x = 0, in Å from the defect's middle | move to x = 1, in Å | moments at x = 0 and 1, in μB | Bader charges likewise", "nearest_atoms": ["O1 | -0.84 -0.45 2.24 | 0.03 -0.02 0.01 | 0.02 0.00 | -1.26 -1.27", "O2 | -2.58 0.65 -0.09 | -0.09 0.01 -0.12 | 0.78 0.00 | -0.80 -1.31", "Zn1 | 0.83 2.62 0.22 | -0.02 0.00 -0.01 | 0.00 0.00 | 1.33 1.32", "Zn2 | 2.67 -0.62 0.22 | 0.01 0.00 0.00 | 0.00 0.00 | 1.32 1.32", "O3 | -0.76 -2.65 -0.20 | 0.00 -0.02 -0.02 | 0.00 0.00 | -1.30 -1.31", "O4 | -0.72 -0.40 -2.16 | 0.02 -0.02 -0.07 | 0.01 0.00 | -1.31 -1.32", "Ga1 | 0.80 0.45 -2.51 | 0.01 0.01 0.00 | 0.00 0.00 | 1.94 1.94", "O5 | 0.77 2.24 -1.88 | 0.01 0.01 -0.01 | 0.00 0.00 | -1.33 -1.33", "O6 | 2.34 -0.46 -1.89 | 0.01 0.00 0.00 | 0.00 0.00 | -1.33 -1.33", "Zn3 | -2.44 0.42 -2.40 | -0.01 0.04 0.20 | 0.03 0.00 | 1.37 1.37", "Zn4 | -4.15 -0.53 0.24 | 0.06 0.04 0.00 | 0.01 0.00 | 1.36 1.35", "Ga2 | -2.49 2.50 0.20 | -0.02 -0.10 -0.03 | 0.01 0.00 | 1.99 1.97", "O7 | -2.45 2.36 -1.97 | 0.02 0.11 -0.18 | 0.07 0.00 | -1.30 -1.35", "O8 | -4.18 -0.53 -2.12 | -0.06 -0.04 -0.10 | 0.02 0.00 | -1.33 -1.35", "O9 | -2.52 0.45 -4.39 | -0.01 0.00 0.06 | 0.00 0.00 | -1.31 -1.30"]}, "curves_in_HSE06": {"columns": "x | Q in u½Å | the cell's energy in eV above its own minimum, of v_Ga–v_O(0) | of v_Ga–v_O(-1). Brackets mark a point that the curve leaves out, as one charge's electrons are changing their state there or before it, and a dash one that wasn't obtained.", "points": ["-1.85 | -5.93 | 2.608 | (6.188)", "-1.37 | -4.41 | 1.408 | 4.535", "-0.91 | -2.94 | 0.610 | 3.097", "-0.46 | -1.48 | 0.151 | 1.891", "0.00 | 0.00 | 0.000 | 0.932", "0.25 | 0.80 | 0.042 | 0.541", "0.50 | 1.61 | 0.161 | 0.249", "0.75 | 2.41 | 0.342 | 0.065", "1.00 | 3.21 | (0.530) | 0.000", "1.37 | 4.40 | (0.768) | 0.160", "1.71 | 5.49 | – | 0.630", "2.03 | 6.51 | – | 1.438", "2.33 | 7.49 | – | 2.649"]}, "host_crystal": {"primitive_cell_Å": ["6.6346 0.0248 0.0275", "-1.6479 2.8543 0.0000", "1.6985 0.9806 8.6074"], "supercell_matrix": [[-2, -3, 1], [0, 3, -1], [-1, -3, -1]], "nearest_image_Å": 13.2, "means_over_directions_in_r²SCAN": {"optical_permittivity": 4.05, "static_permittivity": 11.9, "mean_longitudinal_optical_phonon_meV": 70}, "masses_of_one_band_and_valley_in_HSE06": {"electron": {"density_of_states": 0.25, "harmonic_mean": 0.25}, "hole": {"density_of_states": 2.1, "harmonic_mean": 1.7}}}, "notes_on_the_results": {"notes_with_values_in_HSE06_unless_they_name_another_method": ["In HSE06 the carrier changes its orbital on the defect between the minima. The curves keep to one orbital, so barriers beyond that change are less sure."]}, "run_times": ["HSE06 relaxation and search for lower electronic states in our DFT code, 3 runs (166 atoms): 23 to 46 s each on one H200.", "HSE06 in our DFT code: both charges' relaxations, the points of both curves, and the searches for lower electronic states (166 atoms): 205 s on one H200.", "HSE06 relaxation of the perfect supercell, and band edges in the primitive cell, in our DFT code (168 atoms): 20 s on one H200.", "HSE06 electron–phonon couplings with the band edges in our DFT code (166 atoms): 150 s on one H200.", "DD-r²SCAN in our DFT code: both charges' relaxations, the points of both curves, and the searches for lower electronic states (166 atoms): 312 s on one H200.", "DD-r²SCAN relaxation of the perfect supercell, and band edges in the primitive cell, in our DFT code (168 atoms): 27 s on one H200.", "HISS in our DFT code: both charges' relaxations, the points of both curves, and the searches for lower electronic states (166 atoms): 292 s on one H200.", "HISS relaxation of the perfect supercell, and band edges in the primitive cell, in our DFT code (168 atoms): 41 s on one H200.", "r²SCAN in our DFT code: both charges' relaxations, the points of both curves, and the searches for lower electronic states (166 atoms): 841 s on 32 vCPUs (AMD EPYC).", "r²SCAN relaxation of the perfect supercell, and band edges in the primitive cell, in our DFT code (168 atoms): 18 s on 32 vCPUs (AMD EPYC)."]}